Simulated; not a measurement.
{"property": "how strain changes a hop's barrier", "host": "rutile GeO2", "formula": "GeO2", "defect": "an interstitial N", "symbol": "N_i", "method": "Plane-wave PAW DFT, in a supercell of 144 sites with one k-point away from Γ, Gaussian smearing of 0.01 eV and no symmetry, at 0 K and without vibrations, dispersion or spin–orbit coupling. The starts are the lowest form and the highest saddle of the lowest path for long-range travel that a search with elastic bands had found in r²SCAN, without strain and with an older build. r²SCAN relaxed the atoms to 0.005 eV/Å without strain, and to 0.01 at each strain of the series. The saddle, to twice those forces, came from a minimum-mode search that tested its curvature and order once but not its ends, and was mostly followed by relaxations across that mode and our own Newton steps along it. HSE06 and PBEsol each moved the atoms again, without strain. Each method has its own lattice and elastic constants, and its cutoff's middle is 570 eV in r²SCAN, 510 eV in HSE06 and 510 eV in PBEsol. Each relaxed cell was searched for lower electronic states. A strained one starts from the unstrained structure and magnetic order, so another form may come lower under strain. Dipoles come from the stress less the perfect supercell's, averaged over the defect's own symmetry. Charged formation energies have Kumagai and Oba's correction, with r²SCAN's static permittivity and its slope in the strain. Their dipoles take the band edge's own slope, in place of the program's estimated offset. A barrier is a plain difference of energies.", "known_error": "This kind missed its check against measurements. The main methods missed five measured migration volumes, all small, by 93% of their mean size on average. Only one was in a host with a gap, germanium, where r²SCAN has the right sign but over twice the size. No saddle's anisotropy was checked. A migration volume can depend on the supercell's size, mostly in oxides and Ge. In r²SCAN a larger supercell changed 13 of 77 migration volumes by over 10% and 0.5 Å³, with a median of 19% among those. Ten of them were among the 32 in oxides, and two among the five in Ge.", "definitions": "Strain and stress are positive in tension. The conventional cell's a lies along x and its b in the plane of x and y, and tensors are listed as xx, yy, zz, yz, xz and xy. The elastic dipole is minus the formation energy's slope in the strain, with the atoms' chemical potentials fixed. The relaxation volume is that energy's slope in the pressure, where 1 Å³ is 6.24 meV/GPa. It's the crystal's change of volume at a fixed number of sites. An atom's listed neighbours are only its nearest, and may leave out bonds that are over about a tenth longer. A charged defect's values depend on where its electrons go, and have the Fermi level tied to the valence band's top unless they name the conduction band. Where a strain splits either edge, dipoles and slopes take its mean. The barrier is the saddle's energy over the lowest form's, which needn't lie beside it, and leaves out the defect's formation. The migration dipole is the saddle's less the mean over the lowest form's orientations, and a positive migration volume means that pressure raises the barrier. Under biaxial strain the crystal is a film on the named plane with a free face, and under uniaxial stress a bar along the named direction with free sides, both by linear elasticity. Slopes are for the printed orientation under each equivalent plane or direction. The series takes at each sign the one that lowers the energy most, as if the defect could turn, and does so for the form and the saddle separately, so it gives the easiest copy of this hop, which needn't be enough for long-range travel. The barrier's slopes hold only while a strain splits the lowest form's orientations by less than kT.", "notes": ["This charge needn't be the stable one at a given Fermi level.", "In r²SCAN the search for lower electronic states lowered the saddle by 0.05 eV, and the values are for that lower state."], "host_crystal": {"space_group": "P4_2/mnm", "a_b_c_Å": {"r²SCAN": [4.412, 4.412, 2.87], "HSE06": [4.408, 4.408, 2.861], "PBEsol": [4.428, 4.428, 2.884]}, "volume_per_atom_Å3": {"r²SCAN": 9.31, "HSE06": 9.27, "PBEsol": 9.42}, "bulk_modulus_GPa": {"r²SCAN": 241, "HSE06": 244, "PBEsol": 220}, "elastic_constants_in_r²SCAN_GPa": {"C11": 324, "C12": 181, "C13": 177, "C33": 581, "C44": 157, "C66": 259}, "band_gap_eV": {"r²SCAN": 2.5, "HSE06": 3.85, "PBEsol": 1.58}, "gap_under_pressure_meV_per_GPa": {"r²SCAN": 51.4, "HSE06": 52.8, "PBEsol": 51.4}}, "lowest_form": {"charge": 1, "net_spin_μB": 0, "structure_in_r²SCAN": {"point_group_within_0.1_Å": "m", "in_words": "One N has 1 O at 1.20 Å and 2 Ge at 1.95 to 1.97 Å, and lies 0.49 Å from a site of O, which in the perfect crystal has 3 neighbours at a mean 1.89 Å. One O has 1 N at 1.20 Å and 1 Ge at 1.80 Å, and lies 0.77 Å from a site of O, which in the perfect crystal has 3 neighbours at a mean 1.89 Å. The host's other largest moves are Ge by 0.40 Å and Ge by 0.30 Å.", "nearest_atoms_Å": ["O -0.09 0.09 -0.59", "N 0.09 -0.09 0.59", "Ge -1.21 1.21 -1.43", "Ge -1.03 1.03 1.74", "Ge 1.46 -1.46 0.24"]}, "Bader_charges_and_volumes_in_r²SCAN": "N -0.12 e and 8.2 Å³; O -0.61 e and 7.9 Å³; the perfect host's Ge +2.61 e and 5.9 Å³; the perfect host's O -1.31 e and 11.0 Å³", "elastic_dipole_eV": {"r²SCAN": [16.9, 16.9, 24.7, -4.2, 4.2, -13.4], "HSE06": [17.3, 17.3, 24.9, -4.3, 4.3, -14.4], "PBEsol": [15.5, 15.5, 22.9, -3.8, 3.8, -12.3]}, "relaxation_volume_Å3": {"r²SCAN": 12.1, "HSE06": 12.1, "PBEsol": 12.1}, "relaxation_volume_with_the_Fermi_level_at_the_conduction_band_Å3": {"r²SCAN": 20.3, "HSE06": 20.6, "PBEsol": 20.3}}, "saddle": {"charge": 1, "net_spin_μB": 0, "structure_in_r²SCAN": {"point_group_within_0.1_Å": "1", "in_words": "One N has 1 O at 1.25 Å and 1 Ge at 1.88 Å, and lies 0.70 Å from a site of O, which in the perfect crystal has 3 neighbours at a mean 1.89 Å. One O has 1 N at 1.25 Å and 1 Ge at 1.88 Å, and lies 0.62 Å from a site of O, which in the perfect crystal has 3 neighbours at a mean 1.89 Å. The host's other largest moves are Ge by 0.33 Å. The largest moments, in μB, are -0.12 on N and 0.10 on O.", "nearest_atoms_Å": ["O -0.19 -0.56 -0.20", "N 0.19 0.56 0.20", "Ge 1.08 -1.18 -1.44", "Ge -1.45 1.48 0.17"]}, "Bader_charges_and_volumes_in_r²SCAN": "N -0.11 e and 8.4 Å³; O -0.65 e and 8.2 Å³", "elastic_dipole_eV": {"r²SCAN": [14.8, 20.3, 18.4, 3.7, 0.6, -15.6], "HSE06": [15.2, 20.9, 18.8, 3.5, 0.5, -16.6], "PBEsol": [14.1, 19.0, 19.1, 5.1, 0.0, -14.2]}, "relaxation_volume_Å3": {"r²SCAN": 11.8, "HSE06": 11.9, "PBEsol": 12.3}, "relaxation_volume_with_the_Fermi_level_at_the_conduction_band_Å3": {"r²SCAN": 20.0, "HSE06": 20.4, "PBEsol": 20.5}}, "hop": {"largest_moves_between_its_ends": "N by (-0.1, -1.2, 0.8) Å", "barrier_eV": {"r²SCAN": 0.86, "HSE06": 0.89, "PBEsol": 0.92}, "migration_dipole_eV": {"r²SCAN": [-2.1, 3.4, -6.3, 3.7, 0.6, -15.6], "HSE06": [-2.2, 3.5, -6.0, 3.5, 0.5, -16.6], "PBEsol": [-1.5, 3.5, -3.8, 5.1, 0.0, -14.2]}, "migration_volume_Å3": {"r²SCAN": -0.3, "HSE06": -0.2, "PBEsol": 0.2}, "slopes_of_the_barrier": {"meV_per_%_of_biaxial_strain": {"(0 0 1)": {"r²SCAN": -52, "HSE06": -50, "PBEsol": -44}}, "meV_per_%_of_strain_under_uniaxial_stress": {"[1 0 0]": {"r²SCAN": 27, "HSE06": 27, "PBEsol": 26}, "[0 1 0]": {"r²SCAN": -54, "HSE06": -55, "PBEsol": -48}}}, "classical_rates_with_an_assumed_prefactor_of_1e13_per_s": {"at_400_°C": {"log10_of_hops_per_s": {"r²SCAN": 6.6, "HSE06": 6.3, "PBEsol": 6.1}, "factor_at_1_GPa_of_pressure": {"r²SCAN": 1.0, "HSE06": 1.0, "PBEsol": 0.98}, "range_of_the_methods_in_decades": 0.5}}}, "agreement_of_the_methods": "Each of the defect's volumes and slopes has 3 methods. Of the 7 that aren't close to zero, they agree on every sign, and their range is a median 3% of the largest size. With r²SCAN in a supercell of 360 sites with its own shape and k-point, the migration volume is -0.2 Å³ against -0.3, which differs by 1% of the host's volume per atom. Its dipole's components change by up to 0.5 eV and its principal values by 0.6, of at most 16.8. The barrier there is 0.84 eV against 0.86, a change of 2%.", "series_in_r²SCAN": {"hydrostatic_pressure": {"volume_change_%": [-1.5, 0.0, 1.5], "pressure_GPa": [3.79, 0.0, -3.44], "lowest_form": {"mean_distance_from_N_to_its_1_nearest_O_Å": [1.198, 1.199, 1.2]}, "saddle": {"mean_distance_from_N_to_its_1_nearest_O_Å": [1.253, 1.251, 1.249]}, "barrier_eV": [0.85, 0.857, 0.862]}, "biaxial_strain_on_(0 0 1)": {"strain_%": [-2.0, -1.0, 0.0, 1.0, 2.0], "stress_GPa": [-8.91, -4.21, 0.0, 3.72, 6.98], "volume_change_per_unit_strain": 1.39, "lowest_form": {"mean_distance_from_N_to_its_1_nearest_O_Å": [1.199, 1.199, 1.199, 1.199, 1.199]}, "saddle": {"mean_distance_from_N_to_its_1_nearest_O_Å": [1.253, 1.252, 1.251, 1.251, 1.25]}, "barrier_eV": [0.953, 0.907, 0.857, 0.803, 0.744]}, "uniaxial_stress_along_[1 0 0]_unless_another_is_named": {"strain_%": [-1.0, 0.0, 1.0], "stress_GPa": [-2.09, 0.0, 2.06], "volume_change_per_unit_strain": 0.37, "lowest_form": {"mean_distance_from_N_to_its_1_nearest_O_Å": [1.199, 1.199, 1.199]}, "saddle": {"direction": ["[1 0 0]", null, "[0 1 0]"], "mean_distance_from_N_to_its_1_nearest_O_Å": [1.251, 1.251, 1.251]}, "barrier_eV": [0.835, 0.857, 0.807]}}, "run_times": ["r²SCAN relaxation and search for lower states of the perfect supercell, in the DFT code (144 atoms): 155 s on 8 vCPUs (Intel Xeon).", "r²SCAN relaxation and search for lower states, in the DFT code (145 atoms): 190 s on 8 vCPUs (AMD EPYC).", "r²SCAN relaxations and searches for lower states under strain of the perfect supercell, in the DFT code, 4 runs (144 atoms): 183 to 333 s each on 8 vCPUs (AMD EPYC).", "r²SCAN relaxations and searches for lower states under strain, in the DFT code (145 atoms): 1,230 s on 8 vCPUs (AMD EPYC).", "r²SCAN saddle search and search for lower states, in the DFT code (145 atoms): 1,257 s on 8 vCPUs (AMD EPYC).", "r²SCAN saddle searches and searches for lower states under strain, in the DFT code (145 atoms): 2,411 s on 8 vCPUs (Intel Xeon).", "HSE06 relaxation and search for lower states of the perfect supercell, in the DFT code (144 atoms): 21 s on one H200.", "HSE06 relaxation and search for lower states, in the DFT code (145 atoms): 25 s on one H200.", "HSE06 saddle search and search for lower states, in the DFT code (145 atoms): 46 s on one H200.", "PBEsol relaxation and search for lower states of the perfect supercell, in the DFT code (144 atoms): 51 s on 8 vCPUs (AMD EPYC).", "PBEsol relaxation and search for lower states, in the DFT code (145 atoms): 71 s on 8 vCPUs (AMD EPYC).", "PBEsol saddle search and search for lower states, in the DFT code (145 atoms): 409 s on 8 vCPUs (AMD EPYC).", "r²SCAN relaxation and search for lower states of the perfect supercell, in the DFT code (360 atoms): 207 s on 32 vCPUs (AMD EPYC).", "r²SCAN relaxation and search for lower states, in the DFT code (361 atoms): 615 s on 32 vCPUs (Intel Xeon).", "r²SCAN saddle search and search for lower states, in the DFT code (361 atoms): 2,928 s on 32 vCPUs (Intel Xeon)."]}